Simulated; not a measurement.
{"formula": "ZnS", "space_group": "F-43m", "property": "core-level shift in X-ray photoemission", "of": {"line": "Zn 2p", "reference": "zinc, in space group 194"}, "method": {"name": "r²SCAN without spin–orbit coupling, with a core electron taken out of one atom in a supercell of 32 atoms, and the valence electrons relaxed (ΔSCF). Our own script subtracts the reference crystal's result", "program": "VASP 6.6.1, with our DFT code and pydefect 0.10.1 for a charged supercell's images", "known_error": "In our tests on 31 lines of mostly covalent crystals with a gap and no oxygen or halogen, it missed the measured shifts by 0.3 eV on average, usually too high, and by about 0.9 in diamond, AlN and ZnS, while in ionic oxides most shifts were about 1 eV too high."}, "notes": ["The hole leaves the supercell charged. The screening part includes a correction of +0.45 eV for its periodic images, with the electrons' permittivity of 5.4 that our DFT code gives in r²SCAN.", "Counted from the valence band's top, as the known error's measurements of such crystals are too, a shift tells as much of that top as of the atom's charge. Counted from the Fermi level, as most spectra are, the line would lie higher by up to that top's real distance from the conduction band. The top is r²SCAN's, whose error differs between kinds of state, so a small shift between two crystals with unlike tops may be the functional's.", "A positive shift is a higher binding energy than the reference's. The initial-state part is from the level's depth in the ground state, and the screening part is positive where the hole is screened less well than in the reference. Satellites, vibrations and surfaces are left out.", "The level's depth is from the crystal's own cell, and the screening part from two runs of the supercell with the same settings, with the hole and without. There the hole's atom is a species of its own, and the others may have softer PAW files.", "The reference was calculated at its measured structure.", "The remaining notes are on the crystal's structure and ground state.", "The gap in r²SCAN is typically 20 to 30% too narrow, by our tests."], "values": {"binding_energy_from_the_valence_band_top_eV": 1020.94, "binding_energy_shift_eV": -0.86, "initial_state_part_eV": -2.09, "screening_part_eV": 1.23, "counted_from": "the valence band's top", "reference_counted_from": "the Fermi level"}, "structure": {"cell": {"a": 5.39}, "sites": [["Zn", "4a", 0, 0, 0], ["S", "4c", 0.25, 0.25, 0.25]], "relaxed_in": "r²SCAN", "starting_structure": "a measured one from the Crystallography Open Database"}, "ground_state": {"method": "r²SCAN", "program": "our DFT code", "energy_above_hull_meV_per_atom": 0, "magnetic_order": "none"}, "run_times": {"this_property": ["Our DFT code, r²SCAN DFPT permittivity and Born charges with their ground state (2 atoms, 432 k-points, 432-point k-mesh for the density and further k-points of its own for the field's response): 7 s on 4 vCPUs (AMD EPYC).", "pydefect, image-charge correction: 2 s on 4 vCPUs (AMD EPYC).", "Its runs, timed or not, include those on its reference."]}}